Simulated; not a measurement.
{"material": "amorphous Si₅₃Zn₃₈B₉ oxide", "family": "silicate glasses and oxynitrides", "design": {"base": "Si", "second": "Zn", "second_percent": 38, "third": "B", "third_percent": 9, "fourth": null, "fourth_percent": 0, "nitrogen": 0}, "nominal_atomic_percent": {"B": 3.5, "O": 61.17, "Si": 20.58, "Zn": 14.76}, "method": "The learned potential PET-MAD-S 1.6 cooled 6 melts of about 102 atoms (starting temperature 3700 to 4400 K) at 100 to 120 K/ps, with its pressure corrected to DFT's, to 45% of their starting temperature, and then to 300 K in a few ps. r²SCAN+rVV10 then relaxed each glass's atoms and volume at 0 K. Springs kept the hot anions from pairing. So fast a quench leaves more disorder than a real glass has, and the composition may really crystallise or unmix. VASP then calculated the cells in r²SCAN+rVV10 at one k-point, without spin. A learned potential proposes how the ions follow a strain or a field, and directions in which it slides are pinned. That can leave one cell's modulus a fifth too high. The moduli are Voigt's averages, an upper bound. Neighbours are counted within 1.32 times the cation's usual distance to its three nearest anions, and their means are over the cations. The mean bond length averages each kind of bond's median. The formation energy is from the elements' crystals and molecules, with no correction. The electrons' responses are plain r²SCAN's. The spectrum is of independent electrons on a finer mesh, with the empty bands raised by HSE06's shift. Tauc's line is fitted where α is 30,000 to 200,000 per cm, and no gap is given where it ends well below the cells' lowest transitions. The index is at 633 nm, from ε∞ in a finite field, with that spectrum's dispersion.", "check_against_measurements": {"summary": "Against measurements on dense films and bulk glasses of oxides and oxynitrides, this method's mean error, and its root-mean-square error in a change, were: density 1% low and 5% (45 cases); Young's modulus 18% low and 21% (29 cases); index 1% high and 3% (34 cases); dielectric constant κ 3% low and 37% (76 cases); Tauc gap 13% low and 23% (31 cases, and 1 with no value). Over amorphous materials of all sorts, they were 1% high and 2% for 50 bond lengths, and 1% high and 13% for 53 coordination numbers. No formation energy or thermal conductivity was compared.", "properties": {"density": {"bar": "met", "least_change_taken_as_resolved": "12%"}, "Young's modulus": {"bar": "missed, with an error in a change of 21% (23% among films), against a bar of 11% and 64% for predicting no change", "least_change_taken_as_resolved": "26%"}, "refractive index": {"bar": "missed, with an error in a change of 4.1% among films, against a bar of 3.5% and 19% for predicting no change", "least_change_taken_as_resolved": "7%"}, "dielectric constant κ": {"bar": "missed, with an error in a change of 37% (45% among films), against a bar of 15% and 90% for predicting no change", "least_change_taken_as_resolved": "57%"}, "Tauc gap": {"bar": "missed, with an error in a change of 23%, against a bar of 9% and 39% for predicting no change", "least_change_taken_as_resolved": "26%"}, "mean bond length": {"bar": "missed, with an error in a change of 2.7% among films, against a bar of 2% and 22% for predicting no change", "least_change_taken_as_resolved": "4%"}, "mean coordination number": {"bar": "missed, with an error in a change of 13% (15% among films), against a bar of 10% and 69% for predicting no change", "least_change_taken_as_resolved": "17%"}}}, "density_g_per_cm3": {"mean": 3.146, "standard_error": 0.064, "cells": 6}, "youngs_modulus_gpa": {"mean": 66.374, "standard_error": 3.931, "cells": 6}, "refractive_index": {"mean": 1.597, "standard_error": 0.019, "cells": 4}, "static_dielectric_constant": {"mean": 6.218, "standard_error": 0.308, "cells": 4}, "mean_coordination": {"mean": 3.966, "standard_error": 0.027, "cells": 6}, "mean_bond_length_angstrom": {"mean": 1.75, "standard_error": 0.005, "cells": 6}, "formation_energy_ev_per_atom": {"mean": -2.491, "standard_error": 0.006, "cells": 6}, "neighbours": {"B": {"O": {"number": 3.091, "median_distance_angstrom": 1.368}}, "O": {"B": {"number": 0.182, "median_distance_angstrom": 1.368}, "Si": {"number": 1.34, "median_distance_angstrom": 1.625}, "Zn": {"number": 0.997, "median_distance_angstrom": 1.987}}, "Si": {"O": {"number": 4.0, "median_distance_angstrom": 1.625}}, "Zn": {"O": {"number": 4.133, "median_distance_angstrom": 1.987}}}, "notes_on_the_results": {"remarks": ["HSE06's highest filled and lowest empty levels at Γ, which may be a defect's, lie 4.86, 4.80, 4.93, 4.87 eV apart in the cells. It puts the six levels on each side of the gap 1.34 eV further apart, on average, than r²SCAN does.", "No Tauc gap is given, since the fitted line ends below the cells' lowest transitions.", "The cells' own indices are 1.631, 1.569, 1.559, 1.626, and those cells' mean density is 3.152 g/cm³."]}, "run_times": ["melt and quench on the learned potential PET-MAD-S 1.6, 5 runs (100 to 103 atoms): 7,271 to 8,319 s each on 4 vCPUs (AMD EPYC).", "r²SCAN+rVV10 relaxation in VASP, 6 runs (98 to 103 atoms): 591 to 2,448 s each on 16 vCPUs (AMD EPYC).", "r²SCAN response to a field in VASP, 4 runs (98 to 103 atoms): 847 to 2,082 s each on 16 vCPUs (AMD EPYC, Intel Xeon).", "r²SCAN+rVV10 force constants in VASP, 4 runs (98 to 103 atoms): 903 to 1,149 s each on 16 vCPUs (AMD EPYC, Intel Xeon).", "r²SCAN+rVV10 elastic constants in VASP, 6 runs (98 to 103 atoms): 1,587 to 2,185 s each on 16 vCPUs (AMD EPYC, Intel Xeon).", "HSE06 levels in VASP, 4 runs (98 to 103 atoms): 134 to 297 s each on 16 vCPUs (AMD EPYC, Intel Xeon).", "r²SCAN optical spectrum in VASP, 4 runs (98 to 103 atoms): 550 to 1,026 s each on 16 vCPUs (AMD EPYC, Intel Xeon).", "melt and quench on the learned potential PET-MAD-S 1.6 (98 atoms): 2,385 s on 16 vCPUs (AMD EPYC).", "r²SCAN response to a field in VASP (again, by damped steps, as the Born charges had missed their sum rule) (98 atoms): 2,006 s on 16 vCPUs (AMD EPYC)."]}